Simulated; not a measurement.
{"material": "amorphous Zn₄₆Sn₂₃In₁₇W₁₄ oxide", "nominal_atomic_percent": {"In": 6.55, "O": 61.46, "Sn": 8.86, "W": 5.39, "Zn": 17.73}, "how_its_cells_were_made": "The learned potential PET-MAD-S 1.6 cooled 6 melts of about 99 atoms (starting temperature 3100 to 3600 K) at 69 to 79 K/ps, with its pressure corrected to DFT's, to 45% of their starting temperature, and then to 300 K in a few ps. VASP, in r²SCAN+rVV10 without spin, then relaxed each glass's atoms and volume at 0 K. Springs kept the hot anions from pairing. So fast a quench leaves more disorder than a real glass has, and the composition may really crystallise or unmix.", "cell": "Number 3 of 6. One cell's values scatter about the glass's.", "atoms_in_the_cell": {"In": 8, "O": 63, "Sn": 9, "W": 5, "Zn": 18}, "structure": {"method": "A learned potential's quench, last relaxed in r²SCAN+rVV10 by our DFT code.", "cubic_cell_side_angstrom": 10.872, "positions_angstrom": {"In": [[0.76, 7.8, 3.26], [3.22, 7.11, 5.28], [5.82, 0.99, 0.88], [2.26, 7.42, 10.8], [6.89, 4.06, 7.07], [6.36, 7.28, 5.14], [5.33, 8.82, 10.27], [1.13, 4.87, 6.53]], "O": [[9.26, 2.11, 3.36], [8.33, 7.02, 8.73], [9.54, 7.6, 4.19], [9.08, 2.66, 6.21], [4.85, 4.47, 6.93], [9.35, 5.87, 10.72], [10.18, 3.23, 0.81], [1.08, 2.98, 3.38], [0.53, 1.45, 5.44], [4.34, 10.79, 10.82], [10.55, 4.43, 4.99], [2.43, 5.07, 4.87], [6.04, 5.47, 8.93], [7.73, 1.7, 0.12], [4.23, 1.04, 7.48], [1.81, 0.62, 1.88], [4.64, 5.46, 0.97], [7.72, 10.11, 3.4], [2.35, 3.24, 6.97], [6.63, 1.98, 7.88], [7.29, 4.42, 0.29], [7.56, 5.62, 5.67], [2.09, 2.8, 10.84], [9.81, 1.09, 8.75], [3.29, 3.49, 2.21], [1.97, 5.32, 0.77], [9.36, 8.25, 1.44], [6.6, 3.16, 5.12], [4.88, 7.27, 6.61], [6.64, 2.28, 2.41], [6.82, 7.36, 2.82], [4.68, 8.29, 4.13], [0.25, 4.03, 8.47], [6.72, 7.21, 0.0], [7.46, 10.44, 8.29], [1.62, 8.36, 5.03], [4.18, 8.37, 1.15], [5.09, 9.83, 8.39], [10.4, 0.22, 0.23], [9.34, 10.65, 5.74], [7.85, 8.57, 5.9], [2.65, 0.21, 4.76], [2.01, 9.63, 9.93], [8.37, 4.74, 2.74], [6.03, 0.19, 5.59], [0.61, 7.1, 9.54], [8.37, 4.38, 8.51], [7.02, 10.02, 0.28], [2.83, 6.68, 2.98], [5.21, 5.6, 3.98], [3.94, 7.36, 9.52], [4.88, 2.79, 0.13], [4.66, 0.56, 2.87], [4.01, 2.43, 4.64], [3.34, 4.52, 9.43], [1.36, 8.65, 1.45], [0.77, 9.61, 7.31], [9.58, 9.36, 9.32], [10.62, 6.43, 6.9], [10.6, 9.83, 3.62], [1.81, 1.08, 8.58], [2.44, 6.4, 7.25], [0.12, 5.9, 2.56]], "Sn": [[8.33, 3.12, 1.54], [8.54, 0.15, 10.04], [1.92, 3.04, 8.88], [5.87, 1.66, 4.14], [1.82, 4.87, 2.93], [0.42, 10.55, 9.03], [4.81, 6.96, 2.45], [4.26, 6.01, 8.09], [2.69, 1.71, 3.25]], "W": [[7.47, 5.8, 10.01], [3.68, 4.05, 0.39], [10.19, 2.62, 4.81], [5.96, 0.4, 7.43], [8.93, 9.47, 4.54]], "Zn": [[10.65, 9.85, 1.63], [8.95, 6.53, 2.42], [0.58, 1.82, 0.92], [9.38, 6.13, 5.5], [1.03, 7.76, 7.68], [0.94, 10.21, 5.45], [2.82, 1.55, 6.24], [3.4, 10.79, 9.05], [6.97, 4.67, 3.96], [7.5, 8.82, 1.73], [10.01, 5.76, 8.65], [9.48, 2.85, 8.21], [4.06, 10.0, 4.13], [0.03, 5.0, 0.6], [8.31, 8.7, 7.83], [9.9, 7.8, 10.49], [4.24, 4.28, 5.16], [2.78, 10.07, 0.95]]}}, "density": {"method": "The volume that VASP's r²SCAN+rVV10 gave after the learned potential's quench.", "known_error": "It was 4% from the measured density (root mean square) in 45 oxide glasses and dense films.", "g_per_cm3": 6.58}, "thermal_conductivity": {"method": "Calculated by the harmonic theory of Allen and Feldman, in r²SCAN+rVV10 without spin, by our plane-wave PAW DFT code. That relaxed the cell's atoms again at its volume, to 0.003 eV/Å, and found its force constants by perturbation theory, at 500 eV and Γ. They were interpolated to 4×4×4 wavevectors, with the long-ranged forces of the Born charges. A mode's diffusivity sums its couplings to the others by the heat flux, and we gave that sum's delta function a Gaussian's standard deviation of 0.96 meV, which is four spacings of the lower half of the modes. The modes have Bose–Einstein statistics, and the structure is frozen at every temperature. Anharmonicity, the long free paths of sound waves, any electrons' heat and a film's interfaces are left out.", "known_error": "It usually reads low, and it failed its check on films. For about 55 bulk oxide glasses at room temperature, it gave a median 0.8 of the measured value, and 0.65 to 1.1 for eight in ten. About a quarter of those were measured as diffusivities, which we multiplied by our own heat capacities. For 19 oxide and nitride films the median was 0.8 too, but that range was 0.5 to 1.6, and it predicted the changes between one laboratory's films no better than assuming none. In–Zn and In–Ga–Zn oxides read 0.45 to 0.75, and no oxide of Hf or Zr could be checked. Other temperatures are nearly unchecked, and the cold values can be much lower still, as Si₃N₄'s was at 100 K.", "at_300_k_w_per_m_k": 0.76, "along_x_y_and_z_at_300_k_w_per_m_k": [0.795, 0.747, 0.736], "by_temperature_w_per_m_k": {"100 K": 0.424, "150 K": 0.558, "200 K": 0.65, "250 K": 0.714, "300 K": 0.76, "400 K": 0.815, "500 K": 0.846, "600 K": 0.865}}, "dielectric_response": {"method": "Perturbation theory in r²SCAN+rVV10 by our DFT code, on a shifted 2×2×2 mesh, with the ions' part from the harmonic modes at Γ. One soft mode can dominate that part in a cell.", "known_error": "These weren't themselves checked against measurements. In 356 oxide cells both constants were a median 2% above those of a method in VASP, whose static constant erred by about 25% against measured oxides. That one was 1.6 to 1.8 times too high for five of nine films with much La or Zr, and only 0.4 to 0.6 of the four highest measured constants, those of Nb₂O₅, SrTa₂O₆, LaLuO₃ and a bismuth borate.", "electronic_dielectric_constant": 4.29, "static_dielectric_constant": 16.0, "mean_born_charges_e": {"In": 3.37, "O": -2.09, "Sn": 4.14, "W": 5.55, "Zn": 2.22}}, "run_times": ["r²SCAN+rVV10 relaxation, perturbation theory with a field and Allen–Feldman sums in our DFT code (103 atoms): 420 s on 16 vCPUs (AMD EPYC)."]}